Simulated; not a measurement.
{"formula": "DyAu2Al2", "space_group": "P4/nmm", "property": "orbital make-up of the electronic states", "method": {"name": "r²SCAN, with Löwdin's projections of the states", "program": "our DFT code", "known_error": "In our tests on 61 crystals, our DFT code and VASP agreed within 0.05 eV on a centre and 1 point on a share nine times in ten, but another choice of orbitals often changes a share by 10 to 60% of itself, and typically moves a centre by 0.1 eV, or by 0.3 for an early metal's d and 0.7 for a metal's p."}, "notes": ["Our DFT code projects the states on free atoms' orbitals, made orthogonal by Löwdin's method, and our own script averages over energy, so counts and shares are approximate.", "A shell's centre is the mean energy of the middle 80% of its filled states, over all its element's atoms, and its marks are the means around their 10% and 90% points. Its count includes its share of the bonds, so a formally empty shell has one too.", "Energies are from the Fermi level, and states are counted down to −12 eV, or −17 for Dy 5d and Al 3p. A shell may have gaps between its marks, so its centre is a mean and needn't be a level. Weight in a distant band can pull a mark far out, and the centre too.", "Densities of states are of both spins, and are converged to about 5%, except beside narrow peaks and in dips. Those at the Fermi level are averaged over about 0.1 eV, so beside a steep edge they take in its tail.", "The rest of the states lies in shells that aren't named, such as most elements' outer s, or in no orbital, as between the atoms. Most metals' empty p shells aren't projected on, so their neighbours' counts and shares take in part of that weight.", "The d shell of Dy is wide enough to take in part of the neighbours' states, so its weight in the filled states and at the Fermi level can be too high.", "These states are calculated without spin–orbit coupling, which would split Au 5d.", "The remaining notes are on the crystal's structure and ground state.", "Dy is calculated as trivalent, with its 4f electrons held in the core, so their moment and levels are left out. Its PAW file is pslibrary's, regenerated with an added f projector that was set by agreement with VASP.", "The ground state's values with spin–orbit coupling are our DFT code's without it, plus the changes that VASP finds in r²SCAN, since our DFT code can't add it with our PAW files that hold 4f electrons in the core."], "structure": {"origin_choice": 2, "cell": {"a": 4.301, "c": 10.471}, "sites": [["Dy", "2c", 0.25, 0.25, 0.249], ["Au", "2a", 0.75, 0.25, 0], ["Au", "2c", 0.25, 0.25, 0.6338], ["Al", "2b", 0.75, 0.25, 0.5], ["Al", "2c", 0.25, 0.25, 0.8678]], "relaxed_in": "r²SCAN", "starting_structure": "a calculated one from the Open Quantum Materials Database"}, "values": {"filled_shells": {"Dy 5d": {"electrons_per_atom": 2.1, "centre_eV": -2.33, "lower_mark_eV": -6.8, "upper_mark_eV": -0.3}, "Au 5d": {"electrons_per_atom": 9.6, "centre_eV": -5.65, "lower_mark_eV": -6.8, "upper_mark_eV": -4.2}, "Al 3p": {"electrons_per_atom": 2.4, "centre_eV": -3.4, "lower_mark_eV": -7.3, "upper_mark_eV": -0.6}}, "states_at_the_fermi_level_per_eV_per_atom": 0.4, "mean_states_per_eV_per_atom_in_ranges_from_the_fermi_level": {"−1.5 to 0 eV": 0.48, "−0.3 to 0 eV": 0.42, "0 to 0.3 eV": 0.39, "0 to 1.5 eV": 0.32}, "shares_at_the_fermi_level_percent": {"Dy 5d": 41, "Al 3p": 36, "Au 5d": 9, "the rest": 14}, "states_at_the_fermi_level_per_eV_per_atom_of_its_element": {"Dy 5d": 0.81, "Au 5d": 0.09, "Al 3p": 0.35}}, "ground_state": {"method": "r²SCAN", "program": "our DFT code", "energy_above_hull_meV_per_atom": 0, "magnetic_order_without_4f_moments": "none"}, "notes_on_the_results": {"notes": ["Within 1.5 eV of the Fermi level the density of states, per eV and atom and averaged over about 0.1 eV, is highest (0.61) at −0.85 eV. It stays above half of that from −2.33 to +0.58 eV, which reaches beyond those 1.5 eV. Within 1.5 eV of the Fermi level it is lowest (0.27) at +1.45 eV."]}, "run_times": {"this_property": ["Our DFT code, r²SCAN single point with density of states (10 atoms, 256 k-points, 1,575-point k-mesh for the density of states): 15 s on 16 vCPUs (AMD EPYC)."]}}